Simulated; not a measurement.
{"formula": "Ca2Pb", "space_group": "Pnma", "property": "point defect", "of": {"defect": "interstitial H"}, "method": {"name": "r²SCAN supercell at one k-point, searched from several starting structures in PBEsol, corrected for its size, and set against HSE06's band edges", "program": "VASP 6.6.1, with our DFT code for the band edges and the permittivity, and pydefect 0.10.1 for the correction", "known_error": "Hydrogen's levels were 0.07 eV from measured ones on average in eight semiconductors; formation energies were 0.5 eV off for Schottky and Frenkel pairs, nearly all in halides, and a like calculation of neutral oxygen vacancies was 0.8 eV off."}, "notes": ["H₂ is taken as no richer than at 1000 K and 1 bar, and all else is at 0 K.", "Only its likeliest places were calculated, so a lower one may have been missed. Only the nearest neighbours are listed, so longer bonds may be left out.", "The remaining notes are on the crystal's structure and ground state.", "The ground state's two gaps alone don't show whether spin–orbit coupling has inverted the bands.", "Without spin–orbit coupling, the gap in r²SCAN of a compound of Pb, Bi or Po can be far wider than the real one, as it is in PbTe and Bi₂Te₃.", "With spin–orbit coupling a gap in r²SCAN is usually too narrow, unless the bands are inverted, so it needn't be nearer the real one than the gap without."], "caution": "Some of these results are doubtful; see the notes after them.", "structure": {"cell": {"a": 7.991, "b": 5.111, "c": 9.581}, "sites": [["Ca", "4c", 0.021, 0.25, 0.184], ["Ca", "4c", 0.1575, 0.25, 0.5717], ["Pb", "4c", 0.2507, 0.25, 0.8928]], "relaxed_in": "r²SCAN", "starting_structure": "a calculated one from the Materials Project"}, "values": {"host_band_gap_eV": 0.36, "stable_charges": [0, -1], "transition_levels": [{"charges": "0/-1", "above_valence_band_eV": 0.01, "below_conduction_band_eV": 0.36, "kind": "shallow acceptor"}], "formation_energy_with_fermi_level_at_valence_band_top_eV": {"+1": 1.4, "0": 0.62, "-1": 0.63}, "formation_energy_with_fermi_level_in_mid_gap_eV": 0.45, "growth_for_these_energies": {"favours_the_defect": "most", "chemical_potentials_from_elements_at_0_K_eV": {"H": -0.73}, "in_equilibrium_with": ["solid Ca₃PbH₂", "solid Ca₅Pb₃H (structure by analogy)"]}}, "ground_state": {"method": "r²SCAN", "program": "our DFT code", "energy_above_hull_meV_per_atom": 0, "magnetic_order": "none"}, "notes_on_the_results": {"notes": ["Charges from +1 to −1 were calculated, in a supercell of 48 atoms whose images lie 12.5 Å apart. There, at one mean-value k-point, away from Γ, VASP relaxed twelve defect structures with PBEsol, and then, with r²SCAN, the best at each charge that the defect held. A relaxation stops, often at its first step in the second functional, once it is predicted to gain under 4 meV more in the first or 8 meV in the second, and that gain is counted. One that runs out of steps may have up to 50 meV left. The size correction (after Kumagai and Oba) uses a static permittivity of 23 to 28 by axis, from our DFT code's perturbation theory with r²SCAN. That functional gives this crystal a direct gap of only 0.31 eV, so the permittivity is a rough one, from a coarse k-mesh that avoids the points of high symmetry.", "Aligned by the mean electrostatic potential, HSE06's valence-band top lies 0.02 eV below r²SCAN's, and its conduction-band bottom 0.03 eV above r²SCAN's, whose gap is 0.32 eV with the supercell's settings. These values leave out spin–orbit coupling, which narrows the ground state's gap by 0.12 eV. Unless it is said below, a deep level stays put while those edges move, so its depth changes by that edge's shift.", "The level (0/−1) is shallow: no deeper state of its hole was found by a search that began in PBEsol, and a hydrogen-like model with a calculated band mass of 0.23 free-electron masses binds it by under 0.01 eV. No positive state was found to be stable in the gap (though the crossing (+1/−1) lies only 0.38 eV inside the valence band).", "At a charge of −1, it has 4 Ca at 2.18 to 2.38 Å.", "At a charge of +1 it or the atoms near it can rearrange, but the best such structure that was found misses being stable by 0.77 eV where it comes nearest: it has 1 Pb at 2.04 Å and 1 Ca at 2.41 Å.", "From H₂ gas at 1000 K and 1 bar, whatever else that would form, H⁺ costs 1.38 eV with the Fermi level at the valence-band top."]}, "run_times": {"this_property": ["Our DFT code, r²SCAN single point (12 atoms, 24 k-points): 11 s on 4 vCPUs (AMD EPYC).", "Our DFT code, HSE06 single point with band energies (12 atoms, 54 k-points, bands at 3 k-points): 3.8 min on 16 vCPUs (AMD EPYC).", "Our DFT code, r²SCAN single point with band energies (12 atoms, 54 k-points, bands at 4 k-points): 16 s on 4 vCPUs (AMD EPYC).", "Our DFT code, r²SCAN DFPT permittivity and Born charges with their ground state (12 atoms, 45 k-points): 4.2 min on 16 vCPUs (AMD EPYC).", "Our DFT code, r²SCAN DFPT Γ-point phonons with their ground state (12 atoms, 45 k-points): 14 min on 16 vCPUs (AMD EPYC).", "pydefect, finite-size charge corrections, 12 runs: 2 s each on 4 vCPUs, summing to 24 s.", "Its runs, timed or not, include those on the perfect crystal, and any on an element, but not those behind its hull of competing phases."]}}